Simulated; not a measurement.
{"formula": "Eu2MgVO6", "space_group": "C2/m", "property": "plasma frequency and Fermi velocity", "method": {"name": "r²SCAN", "program": "The DFT code and BoltzTraP2 26.3.1", "known_error": "In our tests on 28 metals, its plasma frequencies missed the measured ones by 13% in the median and were mostly too high, most of all in the magnets Fe and FeSn, at 1.7 and 2.6 times the measured."}, "notes": ["BoltzTraP2 interpolated the bands from 2457 irreducible k-points. The sums over the Fermi surface are at 300 K, without spin–orbit coupling. The plasma frequency is Drude's, unscreened. All electrons are taken to have one mean free path λ, which isn't calculated. Correlations that make electrons heavier are left out.", "r²SCAN puts europium's filled 4f states too high, so the real crystal may be a semiconductor, with no Fermi surface.", "These are the figures of the magnetic order that is given, and can change much with that order.", "The remaining notes are on the crystal's structure and ground state.", "r²SCAN can make the volume of a compound of divalent Eu 5% too small. It also binds trivalent Eu too weakly, by about 0.6 eV for each Eu atom beyond its usual error, in our test against measurement.", "r²SCAN can choose the wrong magnetic order in a metal."], "caution": "The crystal's structure or ground state is in some doubt; see the notes after the results.", "values": {"plasma_frequency_eV": 0.65, "rms_fermi_velocity_1e5_m_per_s": 0.39, "resistivity_times_mean_free_path_1e-16_ohm_m2": 47.3, "lowest_plasma_frequency_eV": 0.49, "highest_plasma_frequency_eV": 0.84, "resistivity_times_mean_free_path_along_best_axis_1e-16_ohm_m2": 30.8, "resistivity_times_mean_free_path_along_worst_axis_1e-16_ohm_m2": 81.6, "spin_polarisation_of_current_percent": 100}, "structure": {"cell": {"a": 9.371, "b": 5.417, "c": 5.494, "beta": 125.37}, "sites": [["Eu", "4i", 0.2493, 0, 0.7403], ["Mg", "2a", 0, 0, 0], ["V", "2d", 0, 0.5, 0.5], ["O", "4i", 0.2621, 0, 0.1853], ["O", "8j", 0.0424, 0.2577, 0.3042]], "relaxed_in": "r²SCAN", "starting_structure": "a guess, made by putting other elements into another crystal's structure, and relaxing or resizing it with learned potentials"}, "ground_state": {"method": "r²SCAN", "program": "dft", "energy_above_hull_meV_per_atom": 39, "magnetic_order": "ferromagnetic"}, "notes_on_the_results": {"notes": ["The plasma frequency is 0.84 eV at 6° from a, 0.58 along b and 0.49 at 6° from the normal to the ab plane, with a root mean square of 0.65.", "The resistivity times λ is 30.8 × 10⁻¹⁶ Ω m² at 4° from a, 53.5 along b and 81.6 at 4° from the normal to the ab plane, with a harmonic mean of 47.3.", "The mean plasma frequency is 0.65 eV for the majority spin and 0.00 eV for the minority spin, which add in squares. In these sums the two spins have 1.24 and 0.00 states per eV and atom. With one relaxation time, the current's spin polarisation is 100%, in favour of the majority spin.", "The remaining notes are on the crystal's structure and ground state.", "The crystal's relaxation began in space group R-3 with 10 atoms in the primitive cell, and didn't keep that symmetry.", "Its Eu has a moment of about 6 μB, which marks it as trivalent, or nearly so. The real trivalent ion has no moment in its ground state, since its orbital moment, which is left out here, cancels its spin. r²SCAN also puts its one empty majority-spin 4f level at or just above the Fermi level, which closes any real gap or makes it far too narrow.", "r²SCAN puts europium's filled 4f states too high, which often closes a gap, and then makes its magnetic order unreliable. In that functional the crystal's electrons nearly fill whole bands, so the real one may well be a semiconductor."]}, "run_times": {"this_property": ["r²SCAN single point with band energies, 9 runs (10 atoms, 9×9×9 k-mesh, spin-polarised): from 25 s (bands at 614 k-points) to 92 s (bands at 365 k-points) on 16 vCPUs, summing to 9.3 min.", "BoltzTraP2, band interpolation and Boltzmann transport, 3 runs (10 atoms, 10 bands): from 4 s (365 irreducible k-points) to 35 s (2,457 irreducible k-points) on 4 vCPUs (AMD EPYC), summing to 45 s.", "Together these used 2.5 vCPU-hours."]}}